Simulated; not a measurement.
{"formula": "KGdGeSe4", "space_group": "P2_1", "property": "Bader charges", "method": {"name": "r²SCAN+rVV10, with Bader's analysis of the density", "program": "our DFT code", "known_error": "In our tests on over 100 crystals, our DFT code's and VASP's mean charges of an element differed by 0.01 e in the median, and by about 0.3 e at most, in perchlorates, where our DFT code's match a calculation with all the electrons."}, "notes": ["A Bader charge is not an oxidation state: in a salt it's usually smaller, and in an alloy it also counts how the atoms share the space.", "Our own script averages the atoms' charges, and gives any maximum of the density on a bond between two like atoms of a non-metal or metalloid to those atoms.", "The remaining notes are on the crystal's structure and ground state.", "The gap in r²SCAN+rVV10 is typically 20 to 30% too narrow, by our tests.", "r²SCAN+rVV10 can choose the wrong magnetic order, or give one to a crystal that really has none."], "caution": "The crystal's structure or ground state is in some doubt; see the notes after the results.", "values": {"mean_charges_e": {"K": 0.84, "Gd": 1.88, "Ge": 1.01, "Se": -0.93}, "mean_basin_volumes_Å3": {"K": 22.1, "Gd": 17.8, "Ge": 14.6, "Se": 35.9}}, "structure": {"cell": {"a": 6.752, "b": 6.983, "c": 8.825, "beta": 107.96}, "sites": [["K", "2a", 0.2509, 0, 0.4398], ["Gd", "2a", 0.2685, 0.994, 0.9465], ["Ge", "2a", 0.2802, 0.529, 0.1784], ["Se", "2a", 0.0658, 0.5943, 0.9183], ["Se", "2a", 0.0787, 0.533, 0.349], ["Se", "2a", 0.4638, 0.2709, 0.7723], ["Se", "2a", 0.4904, 0.2536, 0.2118]], "relaxed_in": "r²SCAN+rVV10", "starting_structure": "a calculated one from the Open Quantum Materials Database"}, "ground_state": {"method": "r²SCAN+rVV10", "program": "our DFT code", "energy_above_hull_meV_per_atom": 0, "magnetic_order": "antiferromagnetic", "kind_of_order_is_decided_in_this_method": false}, "notes_on_the_results": {"notes": ["The remaining notes are on the crystal's structure and ground state.", "The magnetic order is undecided, since the lowest states are too close to rank with confidence.", "The gap depends on the order: in r²SCAN+rVV10 and on the same k-points, another state, with a net moment of 7.0 μB per formula unit, has a gap that is 0.05 eV narrower."]}, "run_times": {"this_property": ["Our DFT code, r²SCAN+rVV10 single point with Bader charges (14 atoms, 96 k-points, spin-polarised): 3.0 min on 16 vCPUs (Intel Xeon)."]}}